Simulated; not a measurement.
{"formula": "BaP10", "space_group": "Cmc2_1", "property": "point defect", "of": {"defect": "Ge on P's site", "site": ["P", "4a", 0, 0.4087, 0.2234]}, "method": {"name": "r²SCAN supercell at one k-point, searched from several starting structures in PBEsol, corrected for its size, and set against HSE06's band edges", "program": "VASP 6.6.1, with our DFT code for the band edges and the permittivity, and pydefect 0.10.1 for the correction", "known_error": "Twenty-four acceptors' levels were 0.26 eV from measured ones on average, and mostly too deep; formation energies were 0.5 eV off for Schottky and Frenkel pairs, nearly all in halides, and a like calculation of neutral oxygen vacancies was 0.8 eV off."}, "notes": ["The remaining notes are on the crystal's structure and ground state.", "The gap in r²SCAN is typically 20 to 30% too narrow, by our tests."], "caution": "Some of these results are doubtful; see the notes after them.", "values": {"host_band_gap_eV": 1.95, "stable_charges": [1, 0, -1], "transition_levels": [{"charges": "+1/0", "above_valence_band_eV": 0.6, "below_conduction_band_eV": 1.35}, {"charges": "0/-1", "above_valence_band_eV": 0.83, "below_conduction_band_eV": 1.11}], "formation_energy_with_fermi_level_at_valence_band_top_eV": {"+1": 0.36, "0": 0.96, "-1": 1.79}, "formation_energy_with_fermi_level_in_mid_gap_eV": 0.82, "growth_for_these_energies": {"favours_the_defect": "most", "chemical_potentials_from_elements_at_0_K_eV": {"Ge": -0.08, "P": -0.04}, "in_equilibrium_with": ["solid Ba₃P₁₄ from the Materials Project", "solid BaGe₇P₁₂ from OQMD"]}, "unpaired_electrons": {"+1": 0, "0": 1, "-1": 0}, "capture_of_a_carrier": {"charge_before": 0, "captures": "electron", "zero_phonon_line_eV": 1.11, "relaxation_energy_eV": 0.34, "mean_phonon_energy_meV": 24, "huang_rhys_factor": 14.2, "classical_barrier_to_nonradiative_capture_eV": 0.44, "emission_peak_if_radiative_eV": 0.77, "emission_width_at_300_K_eV": 0.32}}, "structure": {"cell": {"a": 6.485, "b": 12.864, "c": 12.119}, "sites": [["Ba", "4a", 0, 0.1868, 0], ["P", "4a", 0, 0.0682, 0.4482], ["P", "4a", 0, 0.0907, 0.726], ["P", "4a", 0, 0.1879, 0.5779], ["P", "4a", 0, 0.3901, 0.4005], ["P", "4a", 0, 0.4087, 0.2234], ["P", "4a", 0, 0.4471, 0.9404], ["P", "8b", 0.2453, 0.3746, 0.8409], ["P", "8b", 0.2496, 0.0228, 0.1906]], "relaxed_in": "r²SCAN", "starting_structure": "a calculated one from the Materials Project"}, "ground_state": {"method": "r²SCAN", "program": "our DFT code", "energy_above_hull_meV_per_atom": 0, "magnetic_order": "none"}, "notes_on_the_results": {"notes": ["Charges from +1 to −1 were calculated, in a supercell of 66 atoms whose images lie 11.7 Å apart. There, at one mean-value k-point, away from Γ, VASP relaxed eleven defect structures with PBEsol, and then, with r²SCAN, the best at each charge that the defect held. A relaxation stops, often at its first step in the second functional, once it is predicted to gain under 4 meV more in the first or 8 meV in the second, and that gain is counted. One that runs out of steps may have up to 50 meV left. The size correction (after Kumagai and Oba) uses a static permittivity of 10.1 to 14.3 by axis. Of three sites it is on the one that is lowest at a charge of −1, by 0.25 and 0.36 eV in PBEsol. Its other charges were started only there, and on another site its levels may differ. Of the eight sites that P has, only three were calculated.", "Aligned by the mean electrostatic potential, HSE06's valence-band top lies 0.31 eV below r²SCAN's, and its conduction-band bottom 0.15 eV above r²SCAN's, whose gap is 1.49 eV with the supercell's settings. Unless it is said below, a deep level stays put while those edges move, so its depth changes by that edge's shift.", "At a charge of −1, it has 3 P at 2.36 to 2.43 Å, where P had 3 P at 2.16 to 2.22 Å, and lies 0.3 Å off the site. At a charge of 0, with one unpaired electron and 48% of the atoms' spin on one Ge and one P, it has 3 P at 2.37 to 2.40 Å, where P had 3 P at 2.16 to 2.22 Å, and lies 0.3 Å off the site. At a charge of +1, it has 4 P at 2.36 to 2.81 Å, where P had 3 P at 2.16 to 2.22 Å, and lies 0.7 Å off the site.", "At a charge of 0 the defect can capture an electron from the conduction-band bottom, which frees 1.11 eV. The atoms then move, by 3.9 amu^½ Å in mass-weighted distance, and give 0.34 eV to phonons, so the emission peaks at 0.77 eV. Of that relaxation, 0.06 eV is the correction for the cell's size, mostly for the ions' polarisation beyond it. The motion and its forces are only those within the cell. By the forces that set off that motion, the phonons' mean energy is 24 meV, and so the Huang–Rhys factor is 14. That makes the band 0.21 eV wide at half its height in the cold, and 0.32 eV at 300 K. The two states' parabolas cross 0.44 eV up, which is the classical barrier to capture without light. Any error in HSE06's gap passes into these energies. Stiff modes rule the phonons' mean energy, so the Huang–Rhys factor is a lower bound. In our tests in GaN, this method's emission peaks were 0.15 to 0.9 eV too low.", "With the Fermi level less than 0.15 eV below the conduction-band bottom its energy is below zero, so it would form until it had pushed the Fermi level back.", "The charge 0 is stable by only 0.12 eV, which is within this method's error, so it may not be stable at all. Only the nearest neighbours are listed, so longer bonds may be left out."]}, "run_times": {"this_property": ["Our DFT code, r²SCAN single point (22 atoms, 24 k-points): 17 s on 4 vCPUs (Intel Xeon 6975P-C).", "Our DFT code, HSE06 single point with band energies (22 atoms, 75 k-points, bands at 5 k-points): 7.6 min on 32 vCPUs (Intel Xeon).", "Our DFT code, r²SCAN single point with band energies (22 atoms, 75 k-points, bands at 4 k-points): 14 s on 4 vCPUs (AMD EPYC 9R45).", "Our DFT code, r²SCAN DFPT Γ-point phonons, permittivity and Born charges with their ground state (22 atoms, 48 k-points, further k-points of its own for the field's response): 2.4 min on 16 vCPUs (AMD EPYC).", "pydefect, finite-size charge corrections, 12 runs: 2 to 3 s each on 4 vCPUs (AMD EPYC), summing to 26 s.", "Its runs, timed or not, include those on the perfect crystal, and any on an element, but not those behind its hull of competing phases."]}}